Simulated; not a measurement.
{"property": "XPS core-level shifts at a defect", "host": "orthorhombic Si₂N₂O", "formula": "Si2N2O", "space_group": "Cmc2_1", "defect": "P on a site of Si next to P on a site of Si", "symbol": "P_Si–P_Si(-2)", "charge": -2, "series": ["Core-level shifts of P in orthorhombic Si₂N₂O", "Core-level shifts of the host's atoms around a guest on a site of Si next to P on a site of Si in orthorhombic Si₂N₂O"], "method": "Every value is calculated by DFT, and not measured, in the plane-wave PAW program VASP 6.6.1. The cell has 160 sites, on a lattice from r²SCAN in our DFT code, with one mean-value k-point, a cutoff of 410 eV and the PAW files N, O, P_GW and Si_GW. The start is the lowest state of this charge in an earlier search of many sites, shapes and spins, in r²SCAN and HSE06. Its relaxation is in the meta-GGA r²SCAN, as a closed shell. That state's bonds, charges and core levels are used to choose at most three atoms, within 5.5 Å of the defect. On that structure, r²SCAN, the screened hybrid HSE06 and the GGA PBEsol give each one's binding energy as the difference of two total energies (ΔSCF), without and with a whole core hole. Its electron leaves the cell, the valence electrons relax, and the atoms and the other core electrons are held. The hole has no spin, and there is no spin–orbit coupling. Such an energy holds a constant of the PAW file, so only its shift is given, from a reference in the same supercell. Our own code aligns each cell with the perfect one by its far atoms' core levels, and takes out the potential of a charged defect's images, as Kumagai and Oba's point charges (Phys. Rev. B 89, 195205) in the crystal's calculated static permittivity. Bader charges are from critic2, with the smooth valence density summed in the whole density's basins, so they can differ from all-electron ones. The warm-ups start from neutral atoms' density, which in a charged cell draws a harmless warning from VASP's mixer (BRMIX).", "definitions": "A positive shift is to a higher binding energy. It's that between two peaks of one sample, with one Fermi level, in the limit of few defects. A defect that moves the Fermi level also moves all the peaks together, which isn't counted. A charged defect's own potential is counted, with no screening by free carriers or by a nearby defect of the other sign. The initial-state part is from the Kohn–Sham core level in the ground state, and the screening part is the rest, which is negative where the electrons screen the hole better than at the reference. The final state is the one that an SCF with a closed shell reached, and there are no satellites, widths or intensities. Few atoms lie beside a dilute defect, so a shift doesn't show that its peak could be seen. A small v is a vacancy.", "lab_check": "This method missed its lab check, whose mark was a mean miss of 25%. On 36 shifts of a host's atom with one or two known bonds changed, r²SCAN's mean miss was 0.63 eV, or 56% of the measured shifts' mean size (59% in HSE06 and 52% in PBEsol). Of the 34 that were measured at 0.3 eV or more, it gave 33 the right sign and 1 almost no shift, but it gave the smaller shift of Si–H in silicon the wrong sign. All are lines of O, C, Si, Ge or As, so no metal's line was checked, and none was measured at a lone defect in a bulk crystal. They are of the same bond at a surface, at an interface or in a film, where its strain, screening and charge differ. Our shift was too large in 13 of the 14 where our defect was charged (mostly O–H), and too small in 15 of the 22 where it was neutral. On 6 shifts between two forms of a guest, mostly in heavily doped or implanted samples, r²SCAN's mean miss was 2.55 eV (89%), with every sign right. Most of that miss is from two shifts in SiO₂ between forms of opposite charge, which it made about 2.5 times too large.", "known_error": "In our tests in r²SCAN, a cell about twice as large moved 35 shifts at 16 charged defects by a mean 0.02 eV (1.5% of their mean size) and at most 0.08, and 12 shifts at 6 neutral ones by a mean 0.04 eV (6%) and at most 0.15, at a deep defect in silicon. A cutoff of 600 eV with harder PAW files for the light elements moved 20 shifts by a mean 0.01 eV (0.7%). Like atoms' core levels in the perfect cells differ by up to 0.04 eV, and mostly by under 0.01, so a shift of under 0.1 eV means little. Searching 61 defects again, with three times the random moves, found a lower state at 7 of their 183 stable charges (4%).", "notes": ["In our tests on a few gas molecules, the frozen core of this PAW file for P made P 2p shifts about 8% larger than all-electron ΔSCF's in PySCF."], "lines": [{"line": "P 2p", "atom": "P1", "which": "the defect's own P", "neighbours_in_r²SCAN": "1 O at 1.70 Å and 1 N at 1.83 Å", "Bader_charge_in_r²SCAN_e": 0.77, "against": "the line of P_Si(+1) in the same crystal", "shift_eV": {"r²SCAN": -7.49, "HSE06": -7.56, "PBEsol": -6.99}, "agreement_between_methods": "The three methods agree on the sign. They span 0.57 eV, or 8% of their mean size.", "parts_in_r²SCAN_eV": {"initial_state": -6.98, "screening": -0.51}, "alignment_and_images_included_in_r²SCAN_eV": -1.58, "reference_sites_in_r²SCAN": [{"neighbours": "1 O at 1.56 Å and 3 N at 1.64 to 1.65 Å", "Bader_charge_e": 3.56}]}, {"line": "P 2p", "atom": "P2", "which": "the defect's own P", "neighbours_in_r²SCAN": "3 N at 1.53 to 1.70 Å and 1 O at 1.60 Å", "Bader_charge_in_r²SCAN_e": 3.54, "against": "the line of P_Si(+1) in the same crystal", "shift_eV": {"r²SCAN": -2.92, "HSE06": -2.95, "PBEsol": -2.83}, "agreement_between_methods": "The three methods agree on the sign. They span 0.12 eV, or 4% of their mean size.", "parts_in_r²SCAN_eV": {"initial_state": -2.93, "screening": 0.01}, "alignment_and_images_included_in_r²SCAN_eV": -1.58, "reference_sites_in_r²SCAN": [{"neighbours": "1 O at 1.56 Å and 3 N at 1.64 to 1.65 Å", "Bader_charge_e": 3.56}]}, {"line": "N 1s", "atom": "N3", "which": "the N whose bonds the defect changes most, or one of several such, which is on or near a site of its own, 1.5 Å from the nearest part of the defect", "neighbours_in_r²SCAN": "1 P at 1.53 Å and 1 Si at 1.65 Å", "Bader_charge_in_r²SCAN_e": -2.13, "against": "the line of N in the perfect crystal", "shift_eV": {"r²SCAN": -2.52, "HSE06": -2.57, "PBEsol": -2.45}, "agreement_between_methods": "The three methods agree on the sign. They span 0.12 eV, or 5% of their mean size.", "parts_in_r²SCAN_eV": {"initial_state": -2.51, "screening": -0.01}, "alignment_and_images_included_in_r²SCAN_eV": -1.06, "reference_sites_in_r²SCAN": [{"neighbours": "3 Si at 1.72 to 1.73 Å", "Bader_charge_e": -2.31}]}], "structure_in_r²SCAN": {"shape": "One P lies between the sites, with 1 O at 1.70 Å and 1 N at 1.83 Å. One P lies on a 4-fold site of Si, with 3 N at 1.53 to 1.70 Å and 1 O at 1.60 Å. A 4-fold site of Si is empty, 2.04 Å from the P and 3.03 Å from the P. Those two atoms are 5.00 Å apart.", "largest_force_eV_per_Å": 0.02, "triplet_above_the_closed_shell_at_this_structure_and_k_point_eV": 2.31, "nearest_and_most_shifted_atoms": {"columns": "atom, x, y and z (Å from the defect's middle), Bader charge (e), and initial-state shift (eV; N 1s, O 1s, P 2p and Si 2p) from its own site in the perfect crystal, or for one of the defect's own atoms from its reference", "rows": ["P1 1.037 2.048 0.440 +0.77 -6.98", "P2 -1.143 -2.405 -0.206 +3.54 -2.93", "N3 -0.344 -1.332 0.529 -2.13 -2.51", "O4 -2.713 -2.162 -0.053 -1.62 -0.34", "N5 -0.815 -2.549 -1.824 -2.24 -0.55", "N6 -0.909 -3.944 0.478 -2.25 -0.38", "O7 1.718 0.491 0.329 -1.57 -1.76", "N8 -0.757 1.696 0.515 -2.19 -1.74", "N9 -0.144 0.292 -2.056 -2.20 -3.79", "Si10 -1.199 3.121 -0.286 +3.11 -1.60", "N11 -0.330 4.409 0.533 -2.30 -1.22", "Si12 -1.130 1.472 2.148 +3.12 -1.56", "Si13 0.124 -1.201 -2.595 +3.10 -2.05", "Si14 0.084 -1.299 2.120 +3.13 -1.56", "Si15 3.231 0.325 -0.192 +3.11 -1.31", "Si16 0.142 4.141 2.182 +3.08 -1.09", "Si17 -1.146 1.425 -2.633 +3.11 -2.30", "N18 -0.930 3.038 -1.980 -2.32 -1.60"]}, "references": {"P_Si(+1)": "One P lies on a 4-fold site of Si, with 1 O at 1.56 Å and 3 N at 1.64 to 1.65 Å."}, "primitive_cell_Å": ["0.0000 0.0000 4.8559", "4.4423 2.7505 0.0000", "-4.4423 2.7505 0.0000"], "supercell_matrix": [[-2, 2, 1], [-2, -2, -1], [0, -2, 1]], "nearest_image_Å": 13.5}, "run_times": ["r²SCAN relaxation in VASP, with core levels and a triplet's single point, 2 runs (160 atoms): 976 to 1,446 s each on 16 vCPUs (AMD EPYC).", "r²SCAN relaxation of the perfect cell in VASP, with core levels (160 atoms): 292 s on 16 vCPUs (AMD EPYC).", "r²SCAN single point in VASP, and its Bader charges in critic2, 3 runs (160 atoms): 273 to 393 s each on 16 vCPUs (AMD EPYC).", "r²SCAN single points without a core hole and with each, in VASP, from a semilocal warm-up, 3 runs (160 atoms): 331 to 941 s each on 16 vCPUs (AMD EPYC).", "HSE06 single point without a core hole, in VASP, from a semilocal warm-up, 3 runs (160 atoms): 544 to 982 s each on 16 vCPUs (AMD EPYC, Intel Xeon).", "HSE06 single point with a core hole, in VASP, from a semilocal warm-up, 5 runs (160 atoms): 562 to 807 s each on 16 vCPUs (AMD EPYC, Intel Xeon).", "PBEsol single points without a core hole and with each, in VASP, from a semilocal warm-up, 3 runs (160 atoms): 149 to 364 s each on 16 vCPUs (AMD EPYC).", "PBEsol single point without a core hole, in VASP, from a semilocal warm-up (160 atoms): 70 s on 16 vCPUs (AMD EPYC)."]}